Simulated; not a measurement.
{"formula": "K3BAs2", "space_group": "C2/c", "property": "point defect", "of": {"defect": "As vacancy"}, "method": {"name": "HSE06 supercell at one k-point, with the atoms held where r²SCAN+rVV10 left them after a search in PBEsol, and corrected for its size", "program": "VASP 6.6.1, with our DFT code for the band gap and the permittivities, and pydefect 0.10.1 for the correction", "known_error": "Seven anion vacancies' levels were 0.5 eV from measured ones on average."}, "notes": ["Charges from +3 to −1 were calculated, in a supercell of 48 atoms whose images lie 10.5 Å apart. There, at one mean-value k-point, away from Γ, VASP relaxed eight defect structures with PBEsol, and then, with r²SCAN+rVV10, the best at each charge that the defect held. A relaxation stops, often at its first step in the second functional, once it is predicted to gain under 4 meV more in the first or 8 meV in the second, and that gain is counted. One that runs out of steps may have up to 50 meV left. The size correction (after Kumagai and Oba) uses a static permittivity of 6.6 to 11.4 by axis.", "The remaining notes are on the crystal's structure and ground state.", "The gap in r²SCAN+rVV10 is typically 20 to 30% too narrow, by our tests."], "caution": "Some of these results are doubtful; see the notes after them.", "values": {"host_band_gap_eV": 2.1, "stable_charges": [1, 0], "further_charges_may_be_stable": true, "transition_levels": [{"charges": "+1/0", "above_valence_band_eV": null, "below_conduction_band_eV": null}]}, "structure": {"cell": {"a": 9.483, "b": 8.987, "c": 9.194, "beta": 111.88}, "sites": [["K", "4e", 0, 0.1475, 0.25], ["K", "8f", 0.2025, 0.4467, 0.982], ["B", "4e", 0, 0.7838, 0.25], ["As", "8f", 0.1324, 0.2214, 0.6424]], "relaxed_in": "r²SCAN+rVV10", "starting_structure": "a calculated one from the Materials Project"}, "ground_state": {"method": "r²SCAN+rVV10", "program": "our DFT code", "energy_above_hull_meV_per_atom": 0, "magnetic_order": "none"}, "notes_on_the_results": {"notes": ["VASP then ran HSE06 on three of the defect's structures and on the perfect cell, with the atoms held. Those are the states that were stable in r²SCAN or might become so, and the hybrid hasn't tested any other charge. The valence-band top is the perfect cell's highest level, moved by r²SCAN's step from its k-point to the true top, and the gap of 2.1 eV is HSE06's by our DFT code.", "As the Fermi level rises through the gap, the defect's charge goes from +1 to 0. (+1/0) isn't settled: at a charge of 0, the study in r²SCAN, with self-interaction taken out, traps its electron, and the hybrid binds it less than that study does, and by under 0.6 eV if at all, on a structure from that study. It isn't known whether the defect can turn negative.", "Counting from the valence-band top, the study from r²SCAN+rVV10's energies, in the same gap, has (+1/0) at 1.13 eV. That study's energy at a charge of 0 isn't plain r²SCAN's, whose self-interaction tends to spread a carrier. The trapped electron's energy is taken from its orbital, as calculated in the same structure without that carrier. Not all of that study's levels are settled.", "At a charge of +1, its nearest B (at first 1.87 Å away) moves about 0.5 Å inwards.", "With self-interaction taken out, the study in r²SCAN traps an electron 0.98 eV from the conduction-band bottom, at a charge of 0. Methods can differ by half an eV or more on such a carrier, even on one structure.", "These further numbers aren't settled. A state at a charge of 0 isn't counted, since a carrier is bound less than in r²SCAN with its self-interaction taken out. If it is counted, then by HSE06's own states, at +1 and 0, (+1/0) lies 0.38 eV below the conduction-band bottom.", "No starting structure put a second electron into the first one's distortion, so a state with two may lie lower than any here, which would deepen its level or add one."]}, "run_times": {"this_property": ["Our DFT code, r²SCAN single point, 2 runs (12 atoms): 8 s (32 k-points) and 21 s (128 k-points) on 4 vCPUs (AMD EPYC).", "Our DFT code, r²SCAN single point with band energies (12 atoms, 32 k-points, bands at 72 k-points): 10 s on 16 vCPUs (AMD EPYC).", "Our DFT code, r²SCAN single point with band energies, 2 runs (12 atoms, 32 k-points): 11 s (bands at 15 k-points) and 15 s (bands at 21 k-points) on 4 vCPUs (AMD EPYC).", "Our DFT code, HSE06 single point with band energies (12 atoms, 45 k-points, bands at 4 k-points): 2.8 min on 16 vCPUs (AMD EPYC).", "Our DFT code, r²SCAN single point with band energies (12 atoms, 75 k-points, bands at 4 k-points): 11 s on 4 vCPUs (AMD EPYC).", "Our DFT code, r²SCAN DFPT Γ-point phonons, permittivity and Born charges with their ground state (12 atoms, 45 k-points, further k-points of its own for the field's response): 36 s on 16 vCPUs (AMD EPYC).", "pydefect, finite-size charge corrections, 11 runs: 2 to 3 s each on 4 vCPUs, summing to 26 s.", "Its runs, timed or not, include those on the perfect crystal, and the semilocal search for the defect's structures."]}}